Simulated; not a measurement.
{"formula": "C8H12IN3", "space_group": "P-1", "property": "effective masses", "method": {"name": "r²SCAN+rVV10 without spin–orbit coupling or phonons, as the bare bands' conductivity masses, averaged over each edge's carriers at 300 K", "program": "The DFT code and BoltzTraP2 26.3.1"}, "notes": ["A carrier's mass is the harmonic mean over directions.", "The distance to the next band is the least at one k-point, among the states within 0.1 eV of the edge.", "A density-of-states mass gives the effective density of states at 300 K, and can lie under the conductivity mass where a band isn't parabolic.", "Spin–orbit coupling on its heavy atoms can change the masses markedly.", "Values are capped at 50 mₑ. A heavier mass is only rough, and the interpolation's noise can make it far too light.", "Coordinates of k are in the reciprocal axes of the conventional cell.", "The remaining notes are on the crystal's structure and ground state.", "In a crystal of molecules, the gap in r²SCAN+rVV10 was typically 35 to 45% narrower than by G₀W₀ in our tests.", "With spin–orbit coupling a gap in r²SCAN+rVV10 is usually too narrow, so it needn't be nearer the real one than the gap without."], "structure": {"cell": {"a": 7.733, "b": 7.793, "c": 8.925, "alpha": 88.33, "beta": 86.18, "gamma": 75.65}, "sites": [["C", "2i", 0.0404, 0.1817, 0.0712], ["C", "2i", 0.0419, 0.7896, 0.6877], ["C", "2i", 0.1882, 0.1184, 0.1502], ["C", "2i", 0.2459, 0.0941, 0.4262], ["C", "2i", 0.2918, 0.3822, 0.74], ["C", "2i", 0.2843, 0.6742, 0.8605], ["C", "2i", 0.3082, 0.4766, 0.8848], ["C", "2i", 0.3353, 0.1928, 0.7654], ["H", "2i", -0.0211, 0.8078, 0.0477], ["H", "2i", 0.1198, 0.7531, 0.5828], ["H", "2i", 0.1606, 0.1259, 0.5286], ["H", "2i", 0.1558, 0.4213, 0.7008], ["H", "2i", 0.2132, 0.4518, 0.9738], ["H", "2i", 0.3258, 0.0621, 0.1145], ["H", "2i", 0.3117, 0.9531, 0.4238], ["H", "2i", 0.311, 0.7349, 0.9621], ["H", "2i", 0.3443, 0.1732, 0.4181], ["H", "2i", 0.3743, 0.7026, 0.7692], ["H", "2i", 0.385, 0.4118, 0.6508], ["H", "2i", 0.4424, 0.4237, 0.923], ["N", "2i", 0.1013, 0.7625, 0.8254], ["N", "2i", 0.1332, 0.1381, 0.2997], ["N", "2i", 0.3696, 0.0421, 0.79], ["I", "2i", 0.2119, 0.6117, 0.3036]], "relaxed_in": "r²SCAN+rVV10", "starting_structure": "a measured one from the Crystallography Open Database"}, "values": {"electron_mass_mₑ": 5.7, "electron_masses_by_direction_mₑ": {"at 11° from [1−11]": 3.0, "at 15° from [11−1]": 6.2, "at 21° from [011]": 38}, "electron_density_of_states_mass_mₑ": 5.8, "effective_density_of_conduction_states_at_300_K_per_cm3": 3.5e+20, "conduction_bottom_at": "zone-boundary point k = (0.5, 0, 0.5)", "distance_to_the_next_conduction_band_eV": 0.12, "hole_mass_mₑ": 11, "hole_masses_by_direction_mₑ": {"at 7° from a": 5.1, "at 7° from the normal to the ac plane": 16, "normal to the ab plane": "over 50"}, "hole_density_of_states_mass_mₑ": 8.9, "effective_density_of_valence_states_at_300_K_per_cm3": 6.7e+20, "valence_top_at": "zone-boundary point k = (0, 0, 0.5)", "distance_to_the_next_valence_band_eV": 0.07}, "ground_state": {"method": "r²SCAN+rVV10", "program": "dft", "energy_above_hull_meV_per_atom": 191, "magnetic_order": "none"}, "notes_on_the_results": {"notes": ["Holes, whose edge lies at the zone-boundary point k = (0, 0, 0.5): 5.12 mₑ at 7° from a, 16.0 at 7° from the normal to the ac plane and 290 normal to the ab plane, with a harmonic mean of 11.5. Their density-of-states mass, with all bands and valleys, is 8.89 mₑ. At the edge's own wavevector, the next band lies 0.13 eV lower. Among the states within 0.1 eV of the edge, that vertical distance falls to about 0.07 eV."], "on_the_method": {"known_error": "We have no test on crystals of molecules or on bands as narrow as its electrons' and holes', whose masses depend strongly on the functional, and whose real carriers often hop as small polarons."}}, "run_times": {"this_property": ["r²SCAN+rVV10 single point with band energies, 4 runs (48 atoms, 3×3×3 k-mesh): from 18 s (bands at 61 k-points) to 42 s (bands at 320 k-points) on 16 vCPUs, summing to 2.0 min.", "BoltzTraP2, band interpolation and Boltzmann transport (48 atoms, 8 bands, 319 irreducible k-points): 3 s on 4 vCPUs (AMD EPYC).", "Together these used 32 vCPU-minutes."]}}